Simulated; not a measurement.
{"formula": "Au3SnSb", "space_group": "P2_1/m", "property": "Mössbauer parameters", "of": {"nucleus": "121Sb"}, "method": {"name": "r²SCAN+rVV10", "program": "dft", "known_error": "In our tests its isomer shifts missed 16 measured ones by 0.5 mm/s on average, and its quadrupole couplings missed 83 measured ones of various elements, three of them Sb's, by 10% in the median."}, "notes": ["The parameters are for atoms at rest. Velocities are for the γ ray of 37.13 keV. The coupling is eQVzz, for the ground level's tabulated quadrupole moment Q of −543 mb (Stone, IAEA, INDC(NDS)-0833, 2021).", "The isomer shift is against InSb, from the density at the nucleus by a straight line that is fitted to the measured shifts of 16 sites. In our tests that line put InSb itself at +0.47 mm/s, and not at zero. How well it ranks similar crystals hasn't been tested.", "Spin–orbit coupling is left out, which can move the gradients at and beside Au, Sn and Sb. In our tests it moved some heavy elements' by next to nothing, and Bi's in Bi₂Se₃ by over half.", "Where the asymmetry is near 1, the signs and Vzz's axis say little."], "structure": {"cell": {"a": 4.827, "b": 7.226, "c": 7.088, "beta": 104.93}, "sites": [["Au", "2e", 0.1083, 0.25, 0.4586], ["Au", "4f", 0.2656, 0.0553, 0.1513], ["Sn", "2e", 0.724, 0.25, 0.0844], ["Sb", "2e", 0.6772, 0.25, 0.6263]], "relaxed_in": "r²SCAN+rVV10", "starting_structure": "a calculated one from the Alexandria database"}, "values": {"sites": {"Sb": {"isomer_shift_mm_per_s": -0.7, "quadrupole_coupling_mm_per_s": 7.27, "Vzz_1e21_V_per_m2": -16.6, "asymmetry": 0.82, "Vzz_axis": "at 20° to its shortest bond (to Au)"}}}, "ground_state": {"method": "r²SCAN+rVV10", "program": "dft", "energy_above_hull_meV_per_atom": 83, "magnetic_order": "none"}, "notes_on_the_results": {"notes": ["By Löwdin's projections, Sb's valence shell holds 1.77 s and 3.53 p electrons, of which the p orbital along the axis of Vzz holds 1.30 electrons, and the two across it 1.11 each on average. These counts move charge from anions to cations, so they compare only between sites with like neighbours, and to about 0.03 electron. In our tests an imbalance of under 0.2 electron followed the gradient poorly. In a few test crystals an s electron was worth about −19 mm/s of shift, and a p electron +1."]}, "run_times": {"this_property": ["r²SCAN+rVV10 single point with electric field gradients, 2 runs (10 atoms): 16 s (780 k-points) and 68 s (1,632 k-points) on 16 vCPUs.", "r²SCAN+rVV10 single point (10 atoms, 384 k-points): 14 s on 16 vCPUs (AMD EPYC).", "Together these used 26 vCPU-minutes."]}}